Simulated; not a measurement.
{"formula": "Mn2Al3Si3O11(OH)3", "space_group": "P2_1/m", "property": "the thermal expansion, the Grüneisen parameter, and the volume and bulk modulus when warm", "method": {"name": "quasi-harmonic phonons, starting from the crystal as relaxed in r²SCAN+U (U = 1.7 eV on Mn)", "program": "The DFT code; the learned potential PET-OMat", "settings": {"functional": "r2SCAN+U", "axes": false}, "run_in": "r²SCAN+U", "by_quantity": ["bulk modulus: r²SCAN+U, Reuss's bound at 300 K", "Grüneisen parameter: r²SCAN+U, quasi-harmonic to first order, at 300 K", "heat capacity: r²SCAN+U, quasi-harmonic to first order, at constant pressure, with the electrons' part, if any, at 300 K", "linear thermal expansion: r²SCAN+U, quasi-harmonic to first order, at 300 K; a mean over directions", "mean linear thermal expansion: r²SCAN+U, quasi-harmonic to first order; a mean over directions"], "in_general": "Phonons at a few wavevectors are calculated with the crystal pulled and pushed, after relaxing it in the chosen functional. Grüneisen's relation gives the expansion, at the volume of 0 K. Further anharmonicity and magnetic disorder are left out. For 50 simple crystals at 300 K, PBEsol and r²SCAN were typically 5–10% off measurement, and one time in ten a quarter off (Adachi, 2009; Corruccini and Gniewek, 1961; others). The DFT code gives the forces and stresses. Our own scripts take the compliance and the phonons by finite differences, and sum over the modes. Learned potentials, on structures that they relaxed, usually guide the choice of wavevectors and swelling.", "caveats": ["Learned potentials only chose its wavevectors and screened its stability.", "This first-order formula was chosen here over the full quasi-harmonic one because it matched measured expansions better, and this crystal may have been among those compared.", "This is ideal sursassite. The mineral also holds some Ca, Mg and Fe."]}, "structure": {"cell": {"a": 8.65, "b": 5.753, "c": 9.694, "beta": 109.17}, "sites": [["Mn", "2e", 0.2462, 0.25, 0.327], ["Mn", "2e", 0.3352, 0.25, 0.6882], ["Al", "2a", 0, 0, 0], ["Al", "2b", 0.5, 0, 0], ["Al", "2c", 0, 0, 0.5], ["H", "2e", 0.0543, 0.25, 0.7317], ["H", "2e", 0.2076, 0.25, 0.9682], ["H", "2e", 0.4479, 0.25, 0.1761], ["Si", "2e", 0.6568, 0.25, 0.4886], ["Si", "2e", 0.7067, 0.25, 0.806], ["Si", "2e", 0.8073, 0.25, 0.1941], ["O", "2e", 0.0597, 0.25, 0.6308], ["O", "2e", 0.088, 0.25, 0.924], ["O", "2e", 0.4127, 0.25, 0.0673], ["O", "2e", 0.4943, 0.25, 0.3511], ["O", "2e", 0.5714, 0.25, 0.8928], ["O", "2e", 0.5911, 0.25, 0.6323], ["O", "2e", 0.9132, 0.25, 0.0827], ["O", "2e", 0.9496, 0.25, 0.3602], ["O", "4f", 0.1852, 0.5165, 0.1677], ["O", "4f", 0.2279, 0.5137, 0.4997], ["O", "4f", 0.3085, 0.5222, 0.8328]], "relaxed_in": "r²SCAN+U (U = 1.7 eV on Mn)", "starting_structure": "a measured one from the Crystallography Open Database"}, "values": {"mean_linear_thermal_expansion_at_300_K_by_r²SCAN+U_in_10⁻⁶/K": 7.2, "mean_linear_thermal_expansion_from_300_to_1000_K_by_r²SCAN+U_in_10⁻⁶/K": 9.2, "mean_Grüneisen_parameter_at_300_K_by_r²SCAN+U": 1.1, "thermal_pressure_coefficient_at_300_K_by_r²SCAN+U_in_MPa/K": 2.98, "Reuss_bulk_modulus_at_300_K_by_r²SCAN+U_in_GPa": "135.0 (and 142.3 at 0 K without vibrations)", "heat_capacity_at_constant_pressure_at_300_K_by_r²SCAN+U_in_J/(K·mol_of_atoms)": 15.0, "volume_at_300_K_with_vibrations_by_r²SCAN+U_in_Å³_per_atom": "9.22 (and 9.11 without them)", "mean_linear_thermal_expansion_at_300_K_in_the_full_quasi-harmonic_approximation_by_r²SCAN+U_in_10⁻⁶/K": 7.5, "share_of_the_positive_part_of_the_expansion_at_300_K_that_modes_with_a_negative_Grüneisen_parameter_cancel_by_r²SCAN+U_in_%": 0}, "notes_on_the_results": {"notes": ["Thermal expansion, quasi-harmonic to first order, in the DFT code with r²SCAN+U. The phonons are frozen waves at one special wavevector, in a supercell of 100 atoms, with the crystal pulled and pushed by up to 0.8%. The wavevectors were chosen by the learned potential PET-OMat, which gives 8.7 × 10⁻⁶/K for the mean coefficient, on a structure that the potential relaxed and DFT didn't. In our tests on smaller cells such a set typically missed a denser one's mean coefficient by 1%, and one time in ten by 4%.", "At 300 K the mean linear coefficient is 7.2 × 10⁻⁶/K. The mean coefficient is 2.7 at 100 K, 5.6 at 200 K, 8.3 at 400 K, 8.9 at 500 K, 9.6 at 700 K, 9.9 at 1000 K and 10.1 at 1300 K, and averages 9.2 from 300 to 1000 K. The modes and the stiffness are kept as at 0 K, so a real crystal's coefficient usually rises further when hot.", "At 300 K the coefficient is the mean Grüneisen parameter, 1.10, times the heat capacity, 2.70 J/(K cm³), over three times the bulk modulus, 137.3 GPa by Reuss's bound, all at the volume that zero-point motion gives at 0 K. The first two multiply to the thermal pressure coefficient, by which the pressure rises at fixed volume: 2.98 MPa/K. The full quasi-harmonic approximation, which lets the crystal soften as it swells and here, as a simplification, takes each frequency as a straight line in the strain, gives 7.5 × 10⁻⁶/K, and in insulators tends to overshoot.", "The lowest third of the modes, at 227 cm⁻¹ on average and with 51% of their kinetic energy on O, have a Grüneisen parameter of 1.37, and add 4.5 × 10⁻⁶/K to the mean coefficient. For the middle third (475 cm⁻¹, 73% on O) those are 0.86 and 2.1, and for the highest (1187 cm⁻¹, 44% on O) 0.76 and 0.7. In our test, a finer set of wavevectors typically moved such a parameter by under 0.1, but by up to 0.4, and a frequency by up to 6%. Modes with a negative Grüneisen parameter cancel under 1% of what the rest adds.", "Zero-point motion changes the static crystal's volume by +0.76%, and warming to 300 K by a further +0.35%, which makes 9.22 Å³ per atom. That takes the bulk modulus from the static crystal's 142.3 GPa to 135.0. The heat capacity at 300 K is 14.9 J/(K·mol of atoms) at constant volume, and 15.0 at constant pressure.", "The calculated modes' frequencies follow, in cm⁻¹ at the volume of 0 K, with each one's Grüneisen parameter under an even pressure in brackets. At q = (1/2, 0, 0): 70 (2.81), 87 (0.41), 93 (1.36), 107 (1.61), 119 (1.59), 121 (0.97), 128 (2.64), 133 (2.19), 151 (1.56), 153 (2.24), 160 (2.41), 163 (0.75), 167 (1.23), 169 (2.17), 170 (0.79), 172 (1.63), 174 (1.01), 184 (0.97), 184 (2.12), 192 (2.59), 207 (1.01), 212 (1.53), 227 (0.74), 233 (1.44), 238 (0.73), 238 (3.56), 238 (0.84), 245 (0.89), 247 (1.24), 259 (1.32), 263 (1.07), 265 (1.25), 271 (1.06), 275 (1.52), 278 (1.32), 286 (1.25), 287 (0.75), 288 (1.15), 296 (0.75), 308 (0.90), 312 (1.26), 314 (1.47), 318 (0.80), 328 (1.05), 332 (0.73), 333 (0.81), 336 (1.07), 345 (1.06), 346 (1.04), 349 (1.13), 351 (0.55), 360 (1.90), 364 (0.61), 366 (0.85), 367 (0.98), 377 (1.35), 2 × 379 (1.00), 384 (0.68), 386 (0.58), 398 (0.73), 399 (0.81), 407 (1.10), 410 (0.37), 412 (1.52), 419 (0.69), 427 (0.59), 435 (0.92), 435 (0.75), 442 (0.51), 455 (1.15), 456 (0.92), 457 (1.08), 459 (1.03), 468 (0.76), 470 (0.82), 479 (0.81), 497 (1.02), 507 (0.89), 508 (1.33), 509 (0.79), 515 (0.97), 520 (0.82), 520 (0.67), 524 (0.63), 532 (0.84), 544 (0.78), 546 (0.66), 548 (0.64), 550 (0.62), 556 (0.57), 557 (0.78), 566 (0.80), 568 (0.89), 573 (0.95), 583 (0.75), 584 (0.93), 592 (0.65), 600 (0.90), 614 (0.78), 624 (0.83), 627 (0.80), 632 (0.84), 643 (0.80), 645 (0.42), 662 (0.96), 700 (0.64), 707 (0.64), 710 (0.70), 728 (0.59), 798 (0.83), 800 (0.88), 805 (0.82), 806 (0.87), 843 (0.87), 861 (0.76), 866 (0.95), 883 (0.99), 885 (0.88), 920 (0.84), 928 (0.86), 932 (0.70), 932 (0.86), 939 (0.84), 948 (0.67), 959 (0.30), 968 (0.75), 971 (0.48), 976 (0.64), 981 (0.98), 983 (0.62), 1003 (0.71), 1009 (0.73), 1031 (1.04), 1041 (0.78), 1059 (0.82), 1111 (0.78), 1116 (0.97), 1125 (0.74), 1126 (0.80), 2 × 1148 (0.78), 1197 (0.36), 1206 (0.36), 3063 (−0.81), 3076 (−0.80), 3172 (−1.01), 3187 (−0.99), 3429 (−0.61), 3430 (−0.62). Here q is in the reciprocal axes of the conventional cell.", "In DFT the crystal is stable at the wavevectors that were calculated, near the volume that zero-point motion gives it, and hasn't been tested elsewhere. It is stable throughout the zone in the learned potential PET-OMat, on a structure that the potential relaxed and DFT didn't. Left out are defects, melting and other changes of phase, and any anharmonicity beyond the modes' shift with strain. The spins keep their order at 0 K, so what its loss does to the volume, which makes Invar and other magnets shrink, is left out too."], "on_the_method": {"caveats": ["The wavevectors were chosen by the learned potential PET-OMat, which gives 8.7 × 10⁻⁶/K for the mean coefficient, on a structure that the potential relaxed and DFT didn't. In our tests on smaller cells such a set typically missed a denser one's mean coefficient by 1%, and one time in ten by 4%.", "For the middle third (475 cm⁻¹, 73% on O) those are 0.86 and 2.1, and for the highest (1187 cm⁻¹, 44% on O) 0.76 and 0.7. In our test, a finer set of wavevectors typically moved such a parameter by under 0.1, but by up to 0.4, and a frequency by up to 6%."]}}, "run_times": {"this_calculation": ["The learned potential PET-OMat, relaxation, and quasi-harmonic phonons in supercells (50-atom unit cell): 5.1 min on 16 vCPUs (AMD EPYC).", "r²SCAN+U single point, 188 runs (spin-polarised): from 23 s (50 atoms, 48 k-points) to 3.5 min (100 atoms, 12 k-points) on 16 vCPUs, summing to 3.1 h.", "Together these used 51 vCPU-hours."]}}